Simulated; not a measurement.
{"formula": "Ru2ZnSi", "space_group": "Cmcm", "property": "Mössbauer parameters", "of": {"nucleus": "99Ru"}, "method": {"name": "r²SCAN", "program": "dft", "known_error": "In our tests its isomer shifts missed 11 measured ones by 0.06 mm/s on average, of a range of 1.9."}, "notes": ["The parameters are for atoms at rest. Velocities are for the γ ray of 89.4 keV. The coupling is eQVzz, for the excited level's tabulated quadrupole moment Q of +231 mb (Stone, IAEA, INDC(NDS)-0833, 2021).", "The isomer shift is against Ru metal, from the density at the nucleus by a straight line that is fitted to the measured shifts of 11 sites. Four of those are complex ions, which we calculated in salts of our own choice. We haven't compared this nucleus's calculated couplings with measured ones."], "structure": {"cell": {"a": 6.014, "b": 8.346, "c": 4.087}, "sites": [["Ru", "8g", 0.2302, 0.126, 0.25], ["Zn", "4c", 0, 0.3886, 0.25], ["Si", "4c", 0, 0.8591, 0.25]], "relaxed_in": "r²SCAN", "starting_structure": "a calculated one from the Alexandria database"}, "values": {"sites": {"Ru": {"isomer_shift_mm_per_s": -0.47, "quadrupole_coupling_mm_per_s": -0.17, "Vzz_1e21_V_per_m2": -2.17, "asymmetry": 0.44, "Vzz_axis": "along c"}}}, "ground_state": {"method": "r²SCAN", "program": "dft", "energy_above_hull_meV_per_atom": 32, "magnetic_order": "none"}, "notes_on_the_results": {"notes": ["By Löwdin's projections, Ru's d orbitals hold 7.67 electrons, and dxy + dx²−y² − (dxz + dyz)/2 − dz² is −0.04, with z along the axis of Vzz. These counts move charge from anions to cations, so they compare only between sites with like neighbours, and to about 0.03 electron. A positive imbalance makes Vzz more positive, but uneven p orbitals, which aren't counted, often outweigh it."]}, "run_times": {"this_property": ["r²SCAN single point with electric field gradients, 2 runs (8 atoms): 6 s (1,936 k-points) and 9 s (3,920 k-points) on 16 vCPUs (AMD EPYC).", "r²SCAN single point (8 atoms, 864 k-points): 20 s on 4 vCPUs (AMD EPYC).", "Together these used 5.3 vCPU-minutes."]}}